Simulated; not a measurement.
{"formula": "LaMgGeBr", "space_group": "R-3m", "property": "refractive index and optical absorption", "method": {"name": "r²SCAN+rVV10 by independent particles, moved to HSE06's gap, without excitons, local fields, phonons or spin–orbit coupling", "program": "dft", "known_error": "In our tests on 54 crystals with direct gaps over 1.2 eV, it missed the refractive index measured below the gap by 3% on average, while Abbe numbers were about a quarter too high, and absorption near the edge was often only half the measured."}, "notes": ["Local fields would lower the index and the absorption most for light polarised perpendicular to its layers. In our tests on four layered semiconductors, that index less the one within the layers was 0.2 to 0.6 too high, so a large birefringence may be half the real one, and a small one many times too small or of the wrong sign. r²SCAN+rVV10 misplaces the f levels of La, so the transitions from or to them are unreliable.", "The onsets share the error of HSE06's gap. In our tests on 150 semiconductors to which it gave 1 to 4 eV, HSE06 missed the measured gap by 0.3 eV on average, and was up to about 1 eV too narrow in ionic ones.", "Coordinates of k are in the reciprocal axes of the conventional cell."], "caution": "The crystal's structure or ground state is in some doubt; see the notes after the results.", "values": {"refractive_index_at_long_wavelengths": 3.1, "electronic_permittivity": 9.61, "refractive_index_at_589_nm": 4.23, "refractive_index_at_589_nm_by_polarisation": {"across c": 4.2, "along c": 4.28}, "birefringence_at_long_wavelengths": 0.165, "birefringence_at_589_nm": 0.077, "abbe_number": null, "onset_of_direct_absorption_at_1_per_μm_eV": 1.56, "onset_above_band_gap_eV": 0.28, "onset_of_direct_absorption_at_10_per_μm_eV": 1.98, "direct_absorption_at_589_nm_per_μm": 19, "efficiency_of_an_ideal_solar_cell_0.5_μm_thick_by_direct_absorption_percent": 24.0}, "structure": {"cell": {"a": 4.45, "c": 40.224}, "sites": [["La", "6c", 0, 0, 0.0866], ["Mg", "6c", 0, 0, 0.3104], ["Ge", "6c", 0, 0, 0.3797], ["Br", "6c", 0, 0, 0.2029]], "relaxed_in": "r²SCAN+rVV10", "starting_structure": "a calculated one from the Alexandria database"}, "ground_state": {"method": "r²SCAN+rVV10", "program": "dft", "energy_above_hull_meV_per_atom": 0, "magnetic_order": "none"}, "notes_on_the_results": {"notes": ["Every transition is moved up by 0.24 eV, which makes the least direct gap 1.55 eV, as in HSE06. The band gap in HSE06 is 1.28 eV, and without phonons nothing is absorbed between the two.", "The transition across r²SCAN+rVV10's least direct gap, at the zone-boundary point k = (0.5, 0, 0.5), is weak: its Kane energy 2|p|²/m is 0.55 eV, as a mean over polarisations (0.83 across c and 0.00 along c). The first transition at that point whose mean Kane energy is 1 eV or more lies 0.44 eV higher.", "Some polarisation reaches 1 per μm at 1.55 eV, and at 1.95 eV all of them do, a spread of 0.40 eV. By axis, it is first reached at 1.55 eV across c and 1.95 eV along c.", "Up to 9 eV, the mean ε₂, smoothed by 0.1 eV, has peaks of 18 at 2.5 eV and 9.2 at 4.7 eV.", "Light of 589 nm lies above the direct gap, so the index there is the real part of a complex one, which we haven't tested and which can change fast with the wavelength. The mean index doesn't rise from 656 nm to 486, where it is 3.98 and 3.46, so it has no Abbe number.", "Sunlight (AM1.5G) offers 36.3 mA/cm² above the band gap of 1.28 eV, of which a film 500 nm thick on a mirror, with no reflection at its front, absorbs 26.7 by direct transitions. With only the radiative loss of a perfect absorber with that gap, a film's efficiency would be 24.0%.", "The remaining notes are on the crystal's structure and ground state.", "At its size, the gap in r²SCAN+rVV10 is typically 20 to 40% too narrow, by our tests, and can be under half the real one."]}, "run_times": {"this_property": ["HSE06 single point with band energies (8 atoms, 100 k-points, bands at 2 k-points): 43 s on 16 vCPUs (Intel Xeon).", "r²SCAN+rVV10 single point with independent-particle optics (8 atoms, 100 k-points, 108 bands, k·p interpolation between the k-points): 72 s on 4 vCPUs (Intel Xeon).", "r²SCAN+rVV10 single point with independent-particle optics (8 atoms, 100 k-points, 1 k-point for the optics, 38 empty bands): 32 s on 4 vCPUs (Intel Xeon).", "Together these used 18 vCPU-minutes."]}}